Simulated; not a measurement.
{"series": "adsorption of a growth species, as the crystal changes (reaction: GaCl(g) → GaCl*; face: (000-1); cover: H; with one top atom in four uncovered)", "what_changes": "the crystal", "about": "These values are gathered from the members' own records, and the series may have further members that aren't given here. A pair of members is compared in the methods that have both. The methods disagree on it if two put it in opposite orders, each by more than any stated margin, and it's otherwise too close to tell if one is within that margin. Signs are counted likewise. A percentage is null where the mean size is within the margin. Agreement between methods doesn't show that they're right.", "quantities": [{"quantity": "the adsorption energy, in eV", "methods_and_checks": ["Plane-wave PAW DFT on slabs in the DFT code, with no zero-point terms. A learned potential proposed the structures, r²SCAN+rVV10 converged them, and any other method is a single point on those. This sort of step hasn't been checked against measurements. Where 17 of our saddles' energies from the gas were set against experiments, mostly for small molecules on silicon and metals, r²SCAN+rVV10 was off by 0.38 eV on average (70% of their mean size), and too low in 16. On the same structures the error was 0.30 eV (55%) in rev-vdW-DF2, 0.28 eV (51%) in RPBE. RPBE has no dispersion term, so can put a state that dispersion binds, as it does a large adsorbed molecule, far too high. The methods' agreement is therefore also counted without it."], "members": [{"member": "AlN", "r²SCAN+rVV10": -1.49, "HSE06-D3(BJ)": -1.62, "rev-vdW-DF2": -1.26, "RPBE": -0.62, "ωB97M-V": -1.41}, {"member": "GaN", "r²SCAN+rVV10": -1.56, "HSE06-D3(BJ)": -1.68, "rev-vdW-DF2": -1.31, "RPBE": -0.65, "ωB97M-V": -1.5}, {"member": "InN", "r²SCAN+rVV10": -1.81, "HSE06-D3(BJ)": -1.89, "rev-vdW-DF2": -1.47, "RPBE": -0.81}], "agreement": {"margin": 0.03, "all methods but RPBE": {"on_each_member's_sign": {"agree": 3, "disagree": 0}, "on_each_pair's_order": {"agree": 3, "disagree": 0}}, "all methods": {"on_each_member's_sign": {"agree": 3, "disagree": 0}, "on_each_pair's_order": {"agree": 2, "disagree": 0, "too_close_to_tell": 1}}, "HSE06-D3(BJ) against r²SCAN+rVV10": {"on_each_member's_sign": {"agree": 3, "disagree": 0}, "on_each_pair's_order": {"agree": 3, "disagree": 0}, "mean_difference": -0.11, "mean_absolute_difference_as_percent_of_the_mean_size": 6.8, "mean_absolute_difference_in_changes_between_members_as_percent_of_their_mean_size": 15.6}, "rev-vdW-DF2 against r²SCAN+rVV10": {"on_each_member's_sign": {"agree": 3, "disagree": 0}, "on_each_pair's_order": {"agree": 3, "disagree": 0}, "mean_difference": 0.273, "mean_absolute_difference_as_percent_of_the_mean_size": 16.9, "mean_absolute_difference_in_changes_between_members_as_percent_of_their_mean_size": 34.4}, "ωB97M-V against r²SCAN+rVV10": {"on_each_member's_sign": {"agree": 2, "disagree": 0}, "on_each_pair's_order": {"agree": 1, "disagree": 0}, "mean_difference": 0.07, "mean_absolute_difference_as_percent_of_the_mean_size": 4.6, "mean_absolute_difference_in_changes_between_members_as_percent_of_their_mean_size": 28.6}, "RPBE against r²SCAN+rVV10": {"on_each_member's_sign": {"agree": 3, "disagree": 0}, "on_each_pair's_order": {"agree": 2, "disagree": 0, "too_close_to_tell": 1}, "mean_difference": 0.927, "mean_absolute_difference_as_percent_of_the_mean_size": 57.2, "mean_absolute_difference_in_changes_between_members_as_percent_of_their_mean_size": 40.6}}}]}